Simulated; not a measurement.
{"formula": "Mg3CdS4", "space_group": "P-43m", "property": "surface energy and band edges", "of": {"face": "(2 1 1)", "terminations": ["half a plane of Mg2S2, with MgCdS2 at 1.20 Å beneath it as cut", "half a plane of Mg2S2, with MgCdS2 at 1.14 Å beneath it as cut"]}, "method": {"name": "r²SCAN on a slab, with HSE06 for the band edges that are marked so", "program": "dft", "known_error": "In our tests on ten faces, ionisation energies were on average 0.4 eV off in HSE06 and 0.8 in r²SCAN, and up to 1.1 and 1.7 too low (MgO), and seven faces' affinities 0.3 and 0.4 eV off on average, and up to 0.9 and 1.2; the surface energy is untested."}, "notes": ["The band edges are the crystal's own, and leave out the face's states in the gap, which either side may hold.", "The cut leaves half of one plane on each side, and a face that ends in a whole plane can have very different values.", "The cut breaks 7.5 Mg–S (2.45 Å) and 2.5 Cd–S (2.54 Å) bonds per nm², for the two new faces together.", "The slab's two sides differ, so its energy and stress are their means, and any pair of numbers is in the order of the terminations.", "The slab is bare and stoichiometric. A learned potential (PET-OMat) chose its cut and starting positions, from which r²SCAN relaxed it, with its middle held. A reconstruction may have been missed.", "The remaining notes are on the crystal's structure and ground state.", "The gap in r²SCAN is typically 20 to 30% too narrow, by our tests."], "caution": "Some of these results are doubtful; see the notes after them.", "values": {"mean_surface_energy_J_per_m2": 0.87, "ionisation_energy_eV": [6.72, 7.21], "electron_affinity_eV": [3.44, 3.93], "ionisation_energy_hse06_eV": [7.1, 7.61], "electron_affinity_hse06_eV": [3.33, 3.84], "filled_surface_states_above_valence_top_eV": 1.79, "mean_tensile_surface_stress_averaged_over_directions_N_per_m": -0.1, "outer_atoms_move_out_from_slab_middle_A": [{"S": 0.11, "Mg": -1.94}, {"S": 0.09, "Mg": -0.38}]}, "structure": {"cell": {"a": 5.714}, "sites": [["Mg", "3c", 0, 0.5, 0.5], ["Cd", "1a", 0, 0, 0], ["S", "4e", 0.2567, 0.2567, 0.2567]], "relaxed_in": "r²SCAN", "starting_structure": "a calculated one, made by putting other elements into a structure from the Materials Project or the Crystallography Open Database and relaxing it with the learned potential PET-OMat", "slab": {"atoms": 64, "thickness_A": 18.7, "surface_cell": {"a": 8.08, "b": 9.9, "gamma": 90.0}}}, "ground_state": {"method": "r²SCAN", "program": "dft", "energy_above_hull_meV_per_atom": 24, "magnetic_order": "none"}, "notes_on_the_results": {"notes": ["Relaxing forms new Mg–S bonds of 2.48 Å in place of severed ones.", "It moves Mg atoms by up to 2.5 Å, so the values are of a face that has rearranged, and may no longer end as it was cut."]}, "run_times": {"this_property": ["The learned potential PET-OMat, first guess at the structure, which DFT may not use (8 atoms): 9 s on 4 vCPUs (AMD EPYC).", "The learned potential PET-OMat, screening and relaxations of candidate slabs, 4 runs (at most 128 atoms): from 47 s (1 face) to 4.8 min (9 faces) on 16 vCPUs, summing to 7.5 min.", "r²SCAN single point, 16 runs: from 15 s (40 atoms, 4 k-points, cell with vacuum) to 3.4 min (96 atoms, 21 k-points, cell with vacuum) on 16 vCPUs (AMD EPYC), summing to 18 min.", "r²SCAN single point, 7 runs: from 5 s (8 atoms, 72 k-points) to 72 s (8 atoms, 1,176 k-points) on 4 vCPUs, summing to 2.6 min.", "r²SCAN relaxation in a fixed cell (24 atoms, 6 k-points, cell with vacuum, 5 steps): 39 s on 4 vCPUs (Intel Xeon 6975P-C).", "r²SCAN relaxation in a fixed cell, 5 runs (cell with vacuum): from 19 s (40 atoms, 6 k-points, 4 steps) to 2.0 min (80 atoms, 4 k-points, 10 steps) on 16 vCPUs (AMD EPYC), summing to 5.9 min.", "r²SCAN single point with band energies, 3 runs (cell with vacuum): from 48 s (40 atoms, 12 k-points, bands at 22 k-points) to 3.7 min (112 atoms, 4 k-points, bands at 12 k-points) on 16 vCPUs (AMD EPYC), summing to 6.0 min.", "r²SCAN single point with band energies, 2 runs (8 atoms, bands at 1 k-point): 5 s (32 k-points) and 6 s (54 k-points) on 4 vCPUs (AMD EPYC).", "HSE06 single point with band energies (8 atoms, 32 k-points, bands at 1 k-point): 7 s on 16 vCPUs (AMD EPYC).", "HSE06 single point, 3 runs (cell with vacuum): from 45 s (24 atoms, 6 k-points) to 2.0 min (80 atoms, 2 k-points) on 16 vCPUs (AMD EPYC), summing to 4.0 min.", "Together these used 11 vCPU-hours.", "These runs were for 6 cuts of its faces together."]}}